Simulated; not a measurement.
{"material": "amorphous Si₉Se₇₃Te₁₈", "family": "selector and phase-change alloys", "design": {"base": "Se", "second": "Te", "second_percent": 18, "third": "Si", "third_percent": 9, "fourth": null, "fourth_percent": 0}, "nominal_atomic_percent": {"Se": 73.0, "Si": 9.0, "Te": 18.0}, "method": "One cell of this glass, which learned potentials quenched from the melt and DFT then relaxed. One cell's values scatter about the glass's. The melts were cooled under a load, which was chosen to bring six trial glasses near their measured densities. So fast a quench leaves more disorder than a real glass has, and the composition may really crystallise or unmix. VASP then calculated the cells in r²SCAN+rVV10 at one k-point, without spin. A cell counts as relaxed if no force is over 0.15 eV/Å. A learned potential proposes how the ions follow a strain or a field, and directions in which it slides are pinned. That can leave one cell's modulus a fifth too high. The moduli are Voigt's averages, an upper bound. Neighbours are counted within 0.4 Å of the sum of their covalent radii but not across four-membered rings, and their means are over the atoms. The mean bond length averages each kind of bond's median. The formation energy is from the elements' crystals and molecules, whose runs had their own cutoff and k-meshes, with no correction. The electrons' responses are plain r²SCAN's. The spectrum is of independent electrons on a finer mesh, with the empty bands raised by HSE06's shift. Tauc's line is fitted where α is 100,000 to 400,000 per cm. The index is at 1550 nm, from that spectrum alone. The index leaves out the defects' absorption, below the Tauc gap or under 0.25 eV in r²SCAN. A nearly gapless cell's index can be a fifth from the others'.", "check_against_measurements": {"summary": "Against measurements on chalcogenide films and glasses, this method's mean error, and its root-mean-square error in a change, were: density 3% low and 4% (32 cases, and 1 with no value); Young's modulus 14% low and 20% (32 cases); index 7% high and 11% (18 cases); dielectric constant κ 4% high and 24% (8 cases, and 2 with no value); Tauc gap 22% low and 29% (27 cases). Over amorphous materials of all sorts, they were 1% high and 2% for 50 bond lengths, and 1% high and 13% for 53 coordination numbers. Between like materials the Tauc gap did no better than predicting no change. There were too few cases to judge dielectric constant κ. No formation energy or thermal conductivity was compared.", "properties": {"density": {"bar": "met", "least_change_taken_as_resolved": "10%"}, "Young's modulus": {"bar": "missed, with an error in a change of 20%, against a bar of 13% and 44% for predicting no change", "least_change_taken_as_resolved": "22%"}, "refractive index": {"bar": "missed, with an error in a change of 11%, against a bar of 3.5% and 22% for predicting no change", "least_change_taken_as_resolved": "13%"}, "mean bond length": {"bar": "missed, with an error in a change of 2.7% among films, against a bar of 2% and 22% for predicting no change", "least_change_taken_as_resolved": "4%"}, "mean coordination number": {"bar": "missed, with an error in a change of 13% (15% among films), against a bar of 10% and 69% for predicting no change", "least_change_taken_as_resolved": "17%"}}, "failed": {"Tauc gap, between like materials": "an error in a change of 29%, against a bar of 9% and 24% for predicting no change"}}, "atoms_in_the_cell": {"Se": 73, "Si": 9, "Te": 18}, "density_g_per_cm3": 4.23, "youngs_modulus_gpa": 11.018, "mean_coordination": 2.2, "mean_bond_length_angstrom": 2.404, "formation_energy_ev_per_atom": -0.036, "bulk_modulus_gpa": 10.351, "shear_modulus_gpa": 4.165, "failures": [], "structure_from_the_learned_potential": {"cubic_cell_side_angstrom": 14.767, "positions_angstrom": {"Se": [[5.908, 4.072, 4.996], [1.763, 10.792, 0.021], [8.485, 2.575, 13.507], [0.364, 6.408, 11.26], [10.834, 0.408, 11.01], [3.527, 11.855, 3.009], [11.019, 2.745, 10.351], [13.427, 10.685, 3.553], [4.067, 5.718, 14.105], [3.476, 7.989, 1.861], [0.863, 2.41, 3.146], [10.284, 2.925, 2.2], [14.192, 6.376, 7.637], [3.127, 12.588, 6.856], [10.91, 10.661, 9.676], [2.099, 14.399, 7.962], [2.412, 4.346, 5.97], [0.206, 7.721, 14.148], [13.868, 12.802, 12.2], [4.679, 2.415, 13.171], [3.322, 0.271, 1.585], [0.448, 12.47, 1.009], [5.521, 0.55, 6.982], [7.118, 13.118, 4.26], [5.781, 9.731, 4.861], [5.778, 11.146, 9.993], [4.745, 12.112, 13.214], [7.747, 1.828, 9.604], [10.813, 5.143, 8.361], [0.219, 5.014, 9.388], [1.477, 7.398, 7.047], [4.727, 3.991, 8.691], [4.816, 14.703, 10.43], [14.156, 14.49, 10.573], [3.894, 8.727, 12.333], [2.069, 11.753, 10.617], [6.98, 11.209, 1.497], [9.01, 14.466, 1.075], [1.27, 1.267, 5.147], [9.14, 3.175, 5.831], [13.503, 3.599, 0.235], [9.991, 7.215, 7.511], [12.111, 6.95, 4.226], [14.613, 5.252, 1.485], [8.407, 6.274, 5.98], [12.172, 0.486, 14.486], [6.707, 5.154, 9.235], [2.945, 2.531, 2.092], [10.415, 14.498, 2.926], [12.289, 10.223, 0.193], [12.817, 3.249, 11.662], [11.871, 13.165, 13.396], [7.862, 13.669, 12.263], [8.183, 9.913, 5.145], [9.023, 8.448, 0.134], [8.359, 13.267, 8.631], [4.792, 7.191, 6.712], [9.414, 9.766, 13.003], [11.283, 3.913, 6.438], [11.446, 10.883, 2.253], [12.664, 14.76, 1.895], [6.559, 2.6, 1.64], [6.435, 5.636, 14.075], [1.44, 0.739, 11.16], [8.391, 8.572, 11.277], [3.786, 4.453, 12.172], [9.335, 0.825, 6.213], [0.379, 9.804, 13.159], [12.508, 12.152, 8.933], [11.731, 12.275, 6.632], [1.575, 9.363, 8.305], [9.562, 6.51, 11.372], [12.101, 8.606, 9.336]], "Si": [[6.463, 3.334, 14.245], [5.882, 12.935, 11.429], [4.028, 10.835, 11.457], [8.717, 14.676, 10.399], [2.706, 13.911, 10.098], [5.757, 11.476, 3.405], [7.691, 0.502, 7.734], [8.653, 1.977, 0.944], [4.516, 4.872, 6.594]], "Te": [[9.939, 5.311, 1.373], [11.582, 4.673, 13.686], [6.577, 8.765, 0.799], [0.246, 13.765, 4.489], [2.937, 7.117, 10.545], [2.508, 6.015, 3.838], [12.794, 7.765, 0.786], [2.752, 9.504, 3.822], [5.811, 0.524, 4.459], [8.904, 7.772, 3.993], [12.645, 14.448, 5.824], [13.919, 5.133, 4.005], [1.043, 11.15, 6.498], [12.033, 7.266, 11.509], [1.411, 14.56, 14.711], [5.243, 6.061, 3.33], [5.788, 7.521, 9.053], [12.685, 9.14, 5.448]]}}, "structure_relaxed_by_dft": {"cubic_cell_side_angstrom": 14.834, "positions_angstrom": {"Se": [[5.715, 4.046, 4.911], [1.831, 10.684, 0.074], [8.635, 2.682, 13.501], [0.584, 6.687, 11.969], [10.895, 0.593, 10.919], [3.668, 11.874, 3.03], [10.728, 2.9, 10.139], [14.062, 10.32, 3.714], [4.044, 5.566, 14.15], [3.26, 7.913, 1.806], [0.984, 2.091, 3.047], [10.413, 2.829, 2.125], [14.463, 6.147, 8.412], [3.396, 12.362, 7.061], [10.997, 10.688, 9.139], [2.153, 14.095, 8.059], [2.213, 4.334, 5.931], [14.311, 8.077, 0.122], [13.861, 12.756, 12.077], [4.824, 2.357, 13.117], [3.554, 0.209, 1.223], [0.613, 12.469, 1.001], [5.529, 0.388, 7.005], [7.209, 13.404, 4.095], [5.981, 10.067, 5.268], [5.88, 11.078, 10.245], [4.948, 12.157, 13.458], [7.62, 1.758, 9.672], [10.995, 5.317, 7.931], [0.405, 5.019, 10.335], [1.747, 6.997, 7.599], [4.678, 3.971, 8.62], [4.842, 14.624, 10.544], [14.238, 14.504, 10.514], [4.066, 8.728, 12.7], [2.186, 11.632, 10.904], [7.176, 11.139, 1.757], [9.143, 14.47, 0.843], [1.534, 1.003, 5.064], [8.738, 3.065, 5.791], [13.557, 3.829, 0.049], [9.185, 7.004, 7.81], [12.29, 6.799, 4.171], [14.828, 5.143, 1.56], [8.259, 6.749, 5.721], [12.34, 0.454, 14.391], [6.714, 5.192, 8.831], [2.977, 2.404, 1.892], [10.524, 14.516, 2.714], [11.917, 11.092, 0.972], [12.339, 3.89, 11.352], [11.863, 13.285, 13.189], [7.987, 13.753, 12.333], [8.282, 10.463, 5.757], [8.642, 8.45, 14.679], [8.413, 13.286, 8.721], [4.625, 7.178, 6.559], [8.816, 9.92, 12.861], [10.769, 4.242, 5.904], [11.899, 11.234, 3.319], [12.804, 14.678, 1.708], [6.661, 2.433, 1.558], [6.41, 5.591, 14.223], [1.465, 0.587, 11.191], [8.307, 8.616, 10.99], [3.944, 4.415, 12.127], [9.357, 0.838, 6.337], [0.325, 9.667, 13.438], [12.452, 12.386, 8.601], [11.683, 12.565, 6.303], [1.986, 9.125, 8.651], [9.886, 6.83, 11.184], [12.401, 8.745, 8.982]], "Si": [[6.55, 3.291, 14.26], [5.989, 12.936, 11.591], [4.175, 10.811, 11.774], [8.763, 14.766, 10.437], [2.755, 13.763, 10.227], [5.882, 11.606, 3.57], [7.672, 0.424, 7.795], [8.759, 1.904, 0.818], [4.35, 4.832, 6.525]], "Te": [[9.96, 5.216, 1.394], [11.666, 5.242, 13.96], [6.386, 8.819, 0.952], [0.479, 13.586, 4.535], [3.002, 7.207, 10.915], [2.257, 6.087, 3.861], [11.813, 8.638, 0.383], [2.841, 9.546, 3.849], [5.839, 0.671, 4.486], [9.369, 8.644, 4.379], [12.867, 14.581, 5.453], [13.776, 4.737, 3.855], [1.467, 10.751, 6.665], [12.142, 7.987, 11.368], [1.598, 14.425, 14.569], [4.934, 6.011, 3.187], [5.663, 7.513, 8.875], [13.533, 8.59, 5.485]]}}, "run_times": ["melt and quench on a learned NEP in LAMMPS, and an anneal on PET-MAD-S 1.6, 6 runs (100 atoms): 838 to 1,277 s each on 4 vCPUs (AMD EPYC, Intel Xeon).", "r²SCAN+rVV10 relaxation in VASP, 6 runs (100 atoms): 1,126 to 2,092 s each on 16 vCPUs (AMD EPYC).", "r²SCAN response to a field in VASP, with no result: 135 s on 16 vCPUs (AMD EPYC).", "r²SCAN+rVV10 elastic constants in VASP, 6 runs (100 atoms): 929 to 1,348 s each on 16 vCPUs (AMD EPYC, Intel Xeon).", "HSE06 levels in VASP, 4 runs (100 atoms): 157 to 269 s each on 16 vCPUs (AMD EPYC, Intel Xeon).", "r²SCAN optical spectrum in VASP, 4 runs (100 atoms): 393 to 1,056 s each on 16 vCPUs (AMD EPYC, Intel Xeon).", "r²SCAN response to a field in VASP, 3 runs (100 atoms): 2,500 to 3,457 s each on 16 vCPUs (AMD EPYC).", "r²SCAN+rVV10 force constants in VASP, 3 runs (100 atoms): 839 to 1,420 s each on 16 vCPUs (AMD EPYC, Intel Xeon)."]}